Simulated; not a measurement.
{"step": "CCCC* → 2 C2*", "face": "Rh(111)", "about": "Part of a survey of atoms and small clusters of C, B, Si and P, some with N or O, which a precursor or co-reactant might leave in the thermal atomic layer deposition of Rh on itself. The slab was cut from the crystal at rev-vdW-DF2's lattice (a = 3.811 Å), and is 6.6 Å thick, with its lowest 50% of atoms held. In rev-vdW-DF2's tests of this slab with Cl, CO and an adatom, a finer k-mesh than the energies' moved an energy of adsorption by up to 0.01 eV (0.6%), a wider cell (where the site was the same) by 0.04 eV (2.1%), and more held layers by 0.06 eV (3.0%), where the percentages are of those energies' mean size. The clean slab has no moment in rev-vdW-DF2, but r²SCAN+rVV10 has a magnetic state that is 3 meV an atom lower, which isn't used.", "method": "Plane-wave PAW DFT in our DFT code. rev-vdW-DF2 made the structures and vibrations, from starts that learned potentials proposed, and r²SCAN+rVV10, optB88-vdW and RPBE are single points on those structures. optB88-vdW is close kin to rev-vdW-DF2, so their agreement shows little, and RPBE has no dispersion, so it binds large fragments too weakly. A star marks what is adsorbed. Each fragment is alone in its cell on a clean face, where a film that grows is crowded and rough. Energies are electronic, with no zero-point energy unless they say so. The slab is Rh64, with its lowest 32 atoms held, in a cell of 1.01 nm² by 22.5 Å, with a dipole correction. Its k-mesh is 2×2 shifted for structures and 3×3 shifted for energies, which are extrapolated from a Gaussian smearing of 0.2 eV. Each energy had a search for lower electronic states. rev-vdW-DF2's also tested for a magnet, and the other methods have spin only where it found one. Wavenumbers are with the slab held still, so by the reduced mass the stretch of a bond to one of its atoms is too low, by up to about half where that atom is much the lighter. Reactants and products are each at their lowest found, and apart, from runs that aren't among those timed here. Atoms count as bonded within 1.22 times the sum of their covalent radii plus 0.1 Å, and hollows of different stacking aren't told apart.", "search": "The learned potential PET-MAD began 18 scans and 40 guesses with the bonds half made, and refined the lowest, which it also tried at 24 other places. Another learned potential climbed from 32 copies of the lowest tops. DFT tried 3 of the lowest paths, and a lower one may exist. Moves between sites and conformers are taken to be faster than the step. One calculator jumped between all these structures, which is the likely cause of any warning on its trajectory's energy.", "known_errors": ["Against 15 barriers of small molecules on Ru, Rh, Ir and NiAl, derived from measurements (three are those of functionals that match molecular beams, one of them RPBE), the mean absolute error was 0.41 eV (46% of the mean size) in rev-vdW-DF2, 0.50 (55%) in r²SCAN+rVV10, 0.35 (39%) in optB88-vdW and 0.16 (18%) in RPBE. On average rev-vdW-DF2 put the 7 from the gas 0.56 eV (77%) too low, the 5 splittings on the surface 0.29 eV (31%) too low and the 3 recombinations 0.28 eV (22%) too high. In rev-vdW-DF2, 29 differences between them of over 0.2 eV (0.87 on average) were 58% off, and 86% had the right sign. So rev-vdW-DF2 missed our pass mark (0.2 eV and 25%, with differences under 50% off and 85% right in sign). RPBE met it. Trends between faces are barely tested. No measured case had a halogen, a precursor or a large ligand, or was on Mo or a silicide.", "No measured case had B, Si, P, a bare cluster or a C–C scission, and the error in an energy of formation grows with each atom.", "A random 162 steps were searched again on PET-MAD alone, about three times as hard and from another seed. In rev-vdW-DF2 its top was over 0.1 eV lower (about 14% of a typical barrier) in 24, and that much higher in 11. Only 10 of the lower ones were converged saddles that lead to the products, and those were at most 0.5 eV lower.", "As a test of the program alone, VASP made r²SCAN+rVV10 single points on the same structures for 1099 steps of smaller fragments without spin. Its barriers differed from our DFT code's by a mean 0.004 eV (0.6% of their mean size), and by at most 0.03."], "outcome": "The top is a saddle that was converged on DFT's forces, with a negative curvature along its mode. DFT relaxations from its two sides gave the structures before and after it. Those could stop at 0.05 eV/Å, so either may be a shelf and no true minimum.", "top_above_the_reactants_eV": {"rev-vdW-DF2": 1.56, "r²SCAN+rVV10": 1.56, "optB88-vdW": 1.56, "RPBE": 1.52, "range": "0.04 eV, 3% of their mean size (0.00 eV without RPBE)"}, "reaction_energy_eV": {"rev-vdW-DF2": 0.17, "r²SCAN+rVV10": 0.04, "optB88-vdW": 0.24, "RPBE": 0.16, "range": "0.20 eV, 131% of their mean size (0.20 eV without RPBE)", "signs": "agree"}, "rates": {"about": "By transition-state theory, at kT/h over the highest in free energy of the top and the two sides, with no tunnelling, diffusion or count of equivalent paths. Where two fragments meet, a constant is per site, and is to be multiplied by both coverages. The adsorbate's atoms vibrate harmonically on a rigid slab, with imaginary modes and those under 50 cm⁻¹ raised to that, which understates the entropy of what is loosely bound.", "°C": [200, 300, 400], "forward": {"rev-vdW-DF2_zero_point_change_to_the_top_eV": -0.06, "rev-vdW-DF2_prefactor_over_the_top_at_300_°C_per_s": "5.2e+12", "log10_rate_constant_per_s": {"rev-vdW-DF2": [-3.3, -0.5, 1.5], "r²SCAN+rVV10": [-3.4, -0.5, 1.5], "optB88-vdW": [-3.4, -0.5, 1.5], "RPBE": [-2.9, -0.1, 1.8], "range": [0.5, 0.4, 0.3], "range_without_RPBE": [0.1, 0.0, 0.0]}}, "backward": {"rev-vdW-DF2_zero_point_change_to_the_top_eV": -0.03, "rev-vdW-DF2_prefactor_over_the_top_at_300_°C_per_s": "1.2e+13", "log10_rate_constant_per_s": {"rev-vdW-DF2": [-1.5, 1.1, 2.9], "r²SCAN+rVV10": [-2.8, 0.0, 2.0], "optB88-vdW": [-0.8, 1.7, 3.4], "RPBE": [-1.1, 1.4, 3.2], "range": [2.0, 1.7, 1.4], "range_without_RPBE": [2.0, 1.7, 1.4]}}}, "in_rev-vdW-DF2": {"apart": {"CCCC*": "C to 3 Rh (×2); C to 1 Rh (×2)", "C2*": "C to 3 Rh (×2)"}, "along_the_path": {"before": {"eV_against_the_top_on_the_structures_mesh": -1.58, "parting_C2–C3_Å": 1.34, "bonded": "C to 3 Rh (×2); C to 1 Rh (×2)"}, "top": {"eV_against_the_top_on_the_structures_mesh": 0.0, "parting_C2–C3_Å": 2.28, "bonded": "C to 3 Rh (×3); C to 2 Rh"}, "after": {"eV_against_the_top_on_the_structures_mesh": -1.41, "parting_C2–C3_Å": 4.4, "bonded": "C to 3 Rh (×4)"}}, "at_the_top": {"bonds_to_the_slab_Å": {"C1–Rh(s)": [1.99, 2.08, 2.09], "C2–Rh(s)": [2.0, 2.1, 2.13], "C3–Rh(s)": [2.11, 2.42], "C4–Rh(s)": [1.91, 2.1, 2.17]}, "own_bonds_Å": {"C1–C2": 1.38, "C3–C4": 1.35}, "bader_charge_e": -1.14, "bader_charges_e": {"C1": -0.31, "C2": -0.28, "C3": -0.12, "C4": -0.42}, "work_function_eV": {"clean": 5.43, "with_it": 5.78}, "d_band_centre_of_the_bonded_atoms_when_clean_eV": -1.77, "largest_move_of_a_slab_atom_Å": 0.26, "wavenumbers_cm-1": "227i 232 280 292 334 349 365 429 475 487 1245 1362", "structure_Å": "C1 0.00 0.00 1.33; C2 1.22 0.64 1.39; C3 3.33 -0.01 1.95; C4 4.20 0.86 1.41; Rh(s) -1.40 -0.80 0.18; Rh(s) 1.31 -0.92 -0.02; Rh(s) -0.11 1.62 0.04; Rh(s) 2.59 1.55 0.25; Rh(s) 3.99 -0.89 0.14; Rh(s) 5.39 1.57 0.08"}}, "run_times": ["a search for a fragment's poses with the learned potential PET-MAD (68 atoms): 402 s on 16 vCPUs (Intel Xeon).", "a search for a step's saddles with the learned potential PET-MAD (68 atoms): 611 s on 16 vCPUs (Intel Xeon).", "rev-vdW-DF2 search for a saddle and its ends in our DFT code, with the learned potential PET-MAD choosing the steps (68 atoms): 3,268 s on 16 vCPUs (Intel Xeon).", "rev-vdW-DF2 relaxation of a slab in our DFT code (64 atoms): 27 s on 16 vCPUs (AMD EPYC).", "rev-vdW-DF2 single point on a slab in our DFT code, with a search for lower electronic states, 3 runs (64 to 68 atoms): 21 to 380 s each on 16 vCPUs (AMD EPYC, Intel Xeon).", "r²SCAN+rVV10 single point on a slab in our DFT code, with a search for lower electronic states, 2 runs (64 to 68 atoms): 103 to 122 s each on 16 vCPUs (AMD EPYC).", "optB88-vdW single point on a slab in our DFT code, with a search for lower electronic states, 2 runs (64 to 68 atoms): 43 to 46 s each on 16 vCPUs (AMD EPYC).", "RPBE single point on a slab in our DFT code, with a search for lower electronic states, 2 runs (64 to 68 atoms): 26 to 85 s each on 16 vCPUs (AMD EPYC, Intel Xeon).", "searches for saddles and their ends with a learned potential, and not DFT (68 atoms): 15 s on one shared H100.", "rev-vdW-DF2 force constants of an adsorbate by finite differences in our DFT code (68 atoms): 255 s on 16 vCPUs (AMD EPYC)."]}